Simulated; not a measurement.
{"formula": "FeCo2Rh9", "space_group": "P4/mmm", "property": "Bader charges", "method": {"name": "r²SCAN, with Bader's analysis of the density", "program": "our DFT code", "known_error": "In our tests on over 100 crystals, our DFT code's and VASP's mean charges of an element differed by 0.01 e in the median, and by about 0.3 e at most, in perchlorates, where our DFT code's match a calculation with all the electrons."}, "notes": ["Sites are numbered by element in the order of the structure's list, and are given only where an element's atoms differ by 0.05 e or more.", "A Bader charge is not an oxidation state: in a salt it's usually smaller, and in an alloy it also counts how the atoms share the space.", "Our own script averages the atoms' charges, and gives any maximum of the density on a bond between two like atoms of a non-metal or metalloid to those atoms.", "Electrons between the atoms, as in an electride, count as an atom's unless the density has a maximum there.", "The remaining notes are on the crystal's structure and ground state.", "r²SCAN puts the magnetic metals Cr, Fe and Co too low in energy beside many of their compounds, so one that has been made can seem unstable, most of all where that element is among its competing phases.", "r²SCAN can give a metal moments that are too large, or that the real one lacks, and can choose the wrong order."], "values": {"mean_charges_e": {"Fe": 0.79, "Co": 0.52, "Rh": -0.2}, "charges_of_unlike_sites_e": {"Rh1": -0.26, "Rh2": -0.17, "Rh3": -0.17, "Rh4": -0.22}, "mean_basin_volumes_Å3": {"Fe": 9.9, "Co": 10.1, "Rh": 14.5}}, "structure": {"cell": {"a": 3.765, "c": 11.309}, "sites": [["Fe", "1a", 0, 0, 0], ["Co", "2g", 0, 0, 0.3336], ["Rh", "1c", 0.5, 0.5, 0], ["Rh", "2e", 0, 0.5, 0.5], ["Rh", "2h", 0.5, 0.5, 0.3338], ["Rh", "4i", 0, 0.5, 0.1688]], "relaxed_in": "r²SCAN", "starting_structure": "a calculated one from the Alexandria database"}, "ground_state": {"method": "r²SCAN", "program": "our DFT code", "energy_above_hull_meV_per_atom": 32, "magnetic_order": "ferromagnetic"}, "run_times": {"this_property": ["Our DFT code, r²SCAN single point with Bader charges (12 atoms, 588 k-points, spin-polarised): 3.6 min on 16 vCPUs (AMD EPYC)."]}}